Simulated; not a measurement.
{"formula": "NaZnPO4", "space_group": "P2_1/c", "property": "self-trapping of a carrier as a small polaron", "of": {"carrier": "electron"}, "method": {"name": "r²SCAN supercell at one k-point, searched from several distortions in PBEsol, with the carrier's self-interaction avoided by taking its energy from an orbital of the distorted, neutral cell and its forces from a run with a twentieth of it, and corrected for the cell's size", "program": "VASP 6.6.1, with our DFT code for the permittivities, and pydefect 0.10.1 for the correction", "known_error": "In 34 cases in oxides and halides, of which only three were free holes, it agreed with measurement on whether a carrier traps itself."}, "notes": ["A starting distortion around a single atom was calculated for Zn, and for no other element.", "The remaining notes are on the crystal's structure and ground state.", "The gap in r²SCAN is typically 20 to 30% too narrow, by our tests."], "caution": "Some of these results are doubtful; see the notes after them.", "values": {"trapping_energy_eV": 0.0}, "structure": {"cell": {"a": 5.201, "b": 9.957, "c": 8.991, "beta": 124.95}, "sites": [["Na", "4e", 0.2007, 0.1164, 0.4841], ["Zn", "4e", 0.3019, 0.6699, 0.5068], ["P", "4e", 0.4202, 0.0983, 0.2195], ["O", "4e", 0.1126, 0.1265, 0.202], ["O", "4e", 0.3055, 0.6441, 0.087], ["O", "4e", 0.4164, 0.1745, 0.0701], ["O", "4e", 0.4724, 0.553, 0.714]], "relaxed_in": "r²SCAN", "starting_structure": "a calculated one from the Materials Project"}, "ground_state": {"method": "r²SCAN", "program": "our DFT code", "energy_above_hull_meV_per_atom": 0, "magnetic_order": "none"}, "notes_on_the_results": {"notes": ["The supercell has 112 atoms, and its images lie 12.4 Å apart. In that cell, at one mean-value k-point, away from Γ, VASP relaxed two starting distortions with PBEsol, in which none bound the electron, and then the likeliest of them with r²SCAN. In r²SCAN, at that k-point, the undistorted cell's lowest empty orbital is 50% on O, 31% on Zn, 10% on Na and 8% on P, counting only what lies within spheres about the atoms, which would miss much of it if it is s-like. The electron's level is the energy of the lowest empty orbital of the distorted, neutral cell.", "A localised electron is only metastable, and costs 0.14 eV more than a free one at the conduction-band bottom. So the trapping energy is given as 0. Its level lies 2.03 eV below that edge, and the distortion costs 2.17 eV.", "52% of its orbital is on one Zn, with 30% in all on three O nearby. The Zn's 4 bonds to O, of 1.93 to 1.99 Å, lengthen by between 0.17 and 0.37 Å. The Zn moves 0.34 Å relative to those neighbours.", "These energies already include pydefect's correction for the cell's small size, mostly for the ions' polarisation beyond it. It lowers the electron's energy by 0.41 eV and deepens its level by 0.80 eV, but those parts depend on the supercell, and only the totals belong to the crystal. The correction uses a high-frequency permittivity of 2.4, and a static permittivity of 4.7 to 5.8 by axis.", "Another form of this crystal is 1 meV per atom lower, so this one may be unstable to a distortion that this supercell can't hold."]}, "run_times": {"this_property": ["Our DFT code, r²SCAN single point (28 atoms, 24 k-points): 13 s on 4 vCPUs (AMD EPYC).", "Our DFT code, r²SCAN DFPT Γ-point phonons, permittivity and Born charges with their ground state (28 atoms, 24 k-points, further k-points of its own for the field's response): 45 s on 16 vCPUs (AMD EPYC).", "pydefect, finite-size charge corrections: 5 s on 4 vCPUs (AMD EPYC)."]}}